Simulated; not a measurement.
{"formula": "VO2Te", "space_group": "C2/m", "property": "optical response and colour of a metal", "method": {"name": "r²SCAN+U (U = 1 eV on V)", "program": "dft", "known_error": "In our tests on 21 metals, its reflectance near 633 nm missed the measured one by 4 percentage points in the median, but by 19 to 28 in copper, TiN and AuAl₂, and in an earlier test by 38 in VN."}, "notes": ["The spectrum is that of independent particles, without local fields or spin–orbit coupling. The free electrons' damping isn't calculated, but taken as 0.1 eV. The transitions between bands are smeared by 0.1 eV, and their lifetimes, which would smooth peaks and dips, are left out.", "These are the figures of the magnetic order that is given, and can change much with that order. The plasma energy and colour can be far off if the moments are false.", "The lowest plasmon is taken as the first energy at which ε₁ rises through zero with an ε₂ under 2, or under 5 if that zero is sharp. The strongest peak of energy loss can lie far higher. Over 8 eV ε₁ often grazes zero, so the plasmon can be many eV wide, and another zero could have counted. Its energy hasn't been tested against measurement.", "The remaining notes are on the crystal's structure and ground state.", "r²SCAN+U can choose the wrong magnetic order, or give one to a crystal that really has none.", "With a U, an order of the d orbitals can distort a crystal far more than it really does."], "caution": "The crystal's structure or ground state is in some doubt; see the notes after the results.", "structure": {"cell": {"a": 5.717, "b": 3.081, "c": 6.745, "beta": 108.87}, "sites": [["V", "2a", 0, 0, 0], ["O", "4i", 0.3922, 0, 0.1564], ["Te", "2d", 0, 0.5, 0.5]], "relaxed_in": "r²SCAN+U (U = 1 eV on V)", "starting_structure": "a calculated one from the Alexandria database"}, "values": {"unscreened_plasma_energy_of_free_electrons_eV": 5.67, "least_unscreened_plasma_energy_over_polarisations_eV": 1.44, "polarisation_of_plasmon_and_onset": "in the direction in which the crystal conducts best", "lowest_plasmon_eV": 10.57, "interband_onset_eV": null, "reflectance_percent": {"450 nm": 58, "550 nm": 59, "633 nm": 60, "650 nm": 60}, "permittivity_at_633_nm": {"ε1": -7.2, "ε2": 6.7}, "interband_ε2": {"0.5 eV": 48, "0.75 eV": 24, "1 eV": 14, "1.25 eV": 12, "1.5 eV": 9.4, "2 eV": 6.1, "3 eV": 2.4, "5 eV": 4.5}, "plasmonic_quality_−ε1/ε2_at_633_nm": 1.1, "colour_CIELAB": {"L*": 81, "a*": 0, "b*": 1, "C*": 1}, "sunlight_absorbed_by_an_opaque_piece_percent": 38, "daylight_through_a_10_nm_film_percent": 44, "width_of_hyperbolic_range_eV": 2.22, "absorption_of_a_small_sphere_in_water_um2_per_um3": {"400 to 700 nm": 28, "700 to 1350 nm": 4.2}, "mean_interband_ε2_from_800_to_2500_nm": 18}, "ground_state": {"method": "r²SCAN+U", "program": "dft", "energy_above_hull_meV_per_atom": 334, "magnetic_order": "ferromagnetic", "kind_of_order_is_decided_in_this_method": false}, "notes_on_the_results": {"notes": ["A reflectance is a flat surface's at normal incidence, and the colour is that of its mirror reflection in daylight. They and ε are means over polarisations. The film is free-standing, and the sunlight is AM1.5G. The sphere is far smaller than the wavelength, and a value for a range is a mean over photon energy.", "The crystal is so anisotropic that the film is calculated from the whole tensor of ε, and not from its mean. The film's value is the daylight that passes through flat grains which are much wider than the wavelength, averaged over all their orientations, for unpolarised light that falls face on. A single crystal 10 nm thick would pass 30 to 55%, depending on its orientation. A film whose grains are far smaller than its thickness would pass 45%, by Bruggeman's effective medium. We haven't tested either model of the grains against a measured film, and grains of a size between them can give a value outside both.", "The free electrons' plasma energy is 5.67 eV (7.2 along b, 6.5 along a and 1.4 perpendicular to the ab plane). The plasmon is given for light polarised in the direction in which the crystal conducts best. That polarisation's ε₁ first rises through zero at 4.42 eV, but with an ε₂ of 2.9 that is too damped to count as a plasmon. With such a loss a zero counts only if its width is under a fifth of its energy, and this one's width is 2.41 eV. The lowest zero that is sharp, or has little loss, is the plasmon at 10.57 eV.", "Up to 8 eV, the mean ε₂ of the transitions between bands has local peaks of 55 at 0.4 eV and 7.3 at 6.1 eV. For light polarised in the direction in which the crystal conducts best, the ε₂ of the transitions between bands is already over 1 at 0.3 eV, the lowest energy that is looked at, so no onset is given. A clear window, in which it stays under 1 just above the plasmon, is looked for only where the plasmon lies under 5 eV.", "At 633 nm, by axis, ε is −18 + 8.2i along b, −11 + 8.4i at 4° from a and 7.0 + 3.5i nearly perpendicular to the ab plane. Depending on the polarisation, the reflectance runs from 24 to 83%, a contrast of 60 points by the unrounded values.", "Between 0.5 and 5 eV, a small sphere of it in water absorbs with its most prominent peak at 3.19 eV, where its cross-section for each volume is 97 μm² per μm³ and ε is −3.8 + 2.2i for the polarisation that absorbs most. The sphere's plasmon needs ε₁ near −3.5 and a small ε₂.", "From 1.26 eV to 3.48 eV the crystal is hyperbolic: ε₁ is negative for one polarisation and positive for another, and in both larger in size than ε₂. The loss matters least at 2.93 eV, where ε is −5.8 + 2.3i along b and 7.2 + 2.9i perpendicular to the ab plane. Its lower end is set by the positive ε₁, and just beyond it ε is 5.3 + 5.3i nearly perpendicular to the ab plane. Its upper end is set by the negative ε₁, and just beyond it ε is −2.1 + 2.1i along b.", "The remaining notes are on the crystal's structure and ground state.", "The crystal's relaxation began in space group R-3m with 4 atoms in the primitive cell, and didn't keep that symmetry.", "The magnetic order is undecided, since the lowest states are too close to rank with confidence.", "The crystal comes out as a metal with its U, which suits insulators: a U favours moments, and an order of charges or orbitals that would open a gap can be missed."]}, "run_times": {"this_property": ["r²SCAN+U single point with independent-particle optics (4 atoms, 4,608 k-points, 2,304-point k-mesh for the optics, 47 bands, k·p interpolation between the k-points, spin-polarised): 60 s on 16 vCPUs (AMD EPYC)."]}}